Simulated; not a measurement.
{"formula": "GdGeSbO6", "space_group": "P312", "property": "relaxed structure and formation energy", "method": {"name": "r²SCAN", "program": "dft", "known_error": "On oxides and halides in our tests, it missed measured formation enthalpies by 0.07 eV per atom and volumes by 1% on average. Its competing phases and elements may have used any of our builds. Put on one zero, their energies agreed within 0.13 meV per atom in nine of ten, but about one magnetic run in fifty ended in another state."}, "notes": ["A learned potential took the relaxation's first steps, and DFT finished it. No distortion of lower symmetry was looked for, except any that an order of spins or orbitals brings, so the crystal may be unstable against one.", "The values with spin–orbit coupling rest on a further run, with no atom moved and the spins started along c. All the others leave it out.", "The hull is built from a list of measured and predicted phases of these elements, in the same method. Most of those were relaxed by a learned potential and then loosely by DFT, which in a few left the potential's cell as it was.", "Our list of phases has no other structure of this formula, so none was compared.", "The gap in r²SCAN is typically 20 to 30% too narrow, by our tests.", "r²SCAN can choose the wrong magnetic order, or give one to a crystal that really has none."], "caution": "Some of these results are doubtful; see the notes after them.", "structure": {"cell": {"a": 5.091, "c": 4.984}, "sites": [["Gd", "1a", 0, 0, 0], ["Ge", "1d", "1/3", "2/3", 0.5], ["Sb", "1f", "2/3", "1/3", 0.5], ["O", "6l", 0.0118, 0.3726, 0.2848]], "relaxed_in": "r²SCAN", "before_relaxation": {"source": "a calculated one, made by putting other elements into a structure from the Materials Project or the Crystallography Open Database and relaxing it with the learned potential PET-OMat", "space_group": "P312", "cell": {"a": 5.152, "c": 5.019}, "sites": [["Gd", "1a", 0, 0, 0], ["Ge", "1d", "1/3", "2/3", 0.5], ["Sb", "1f", "2/3", "1/3", 0.5], ["O", "6l", 0.0114, 0.3712, 0.2829]]}}, "values": {"formation_energy_eV_per_atom": -2.335, "energy_above_hull_meV_per_atom": 0, "cohesive_energy_eV_per_atom": 5.39, "band_gap_eV": 4.29, "gap_is_direct": false, "least_direct_gap_eV": 4.49, "density_g_per_cm3": 6.64, "volume_Å3_per_atom": 12.43, "magnetic_order": "ferromagnetic", "kind_of_order_is_decided_in_this_method": false, "net_moment_μB_per_formula_unit": 7.0, "formation_energy_with_spin_orbit_eV_per_atom": -2.33, "band_gap_with_spin_orbit_eV": 4.29, "dimensions_of_bonding": 3, "is_polar": false, "nearest_neighbours_Å": {"Ge–O": 1.9, "Sb–O": 1.98, "Gd–O": 2.35}, "neighbours": {"Gd": "6 O at 2.35 Å [GdO₆ octahedron, angles 87 to 95°]", "Ge": "6 O at 1.90 Å [GeO₆ octahedron, angles 84 to 94°]", "Sb": "6 O at 1.98 Å [SbO₆ octahedron, angles 80 to 94°]", "O": "1 Ge at 1.90 Å, 1 Sb at 1.98 Å (Ge–O–Sb 98°) and 1 Gd at 2.35 Å"}, "shortest_distances_of_other_pairs_Å": {"Ge–Sb": 2.94, "Gd–Ge": 3.85, "Gd–Sb": 3.85}, "lowest_mixture_of_other_formulas": [{"formula": "GdSbO4", "space_group": "P2_1/c", "share_of_atoms": 0.667, "formation_energy_eV_per_atom": -2.573, "structure_is_by_analogy": true}, {"formula": "GeO2", "space_group": "P4_2/mnm", "share_of_atoms": 0.333, "formation_energy_eV_per_atom": -1.818, "structure_is_from": "the Materials Project"}], "energy_above_that_mixture_meV_per_atom": -14}, "notes_on_the_results": {"notes": ["The lowest orders that were compared lie within 1 meV per magnetic atom of each other, so in this method the crystal would order only below about 10 K, if at all, unless other pairs of spins couple more strongly.", "Through its 6 O, Gd shares corners with 6 Ge and 6 Sb. Through its 6 O, Ge shares edges with 3 Sb, and corners with 6 Gd. Through its 6 O, Sb shares edges with 3 Ge, and corners with 6 Gd.", "The formation energy is relative to ferromagnetic hcp Gd, diamond Ge, rhombohedral Sb and O₂ molecules.", "The relaxed crystal is itself among the listed phases, one built by analogy with a form of LaTiSbO₆.", "The magnetic order is undecided, since the lowest states are too close to rank with confidence.", "The gap depends on the order: in r²SCAN and on the same k-points, another state, with opposed spins and no net moment, has a gap that is 0.07 eV wider.", "The band gap is indirect, from a point near k = (0.24, 0.15, 0.02) to Γ. Both edges of the gap belong to the majority spin. The least direct gap within one spin lies at Γ. Here k is in the reciprocal axes of the conventional cell."]}, "run_times": {"relaxation_and_ground_state": ["r²SCAN single point, 6 runs (spin-polarised): from 6 s (9 atoms, 4×4×4 k-mesh, light settings) to 20 s (9 atoms, 8×8×8 k-mesh) on 4 vCPUs, summing to 70 s.", "r²SCAN single point, 2 runs (spin-polarised): 11 s (36 atoms, 16 k-points, light settings) and 12 s (18 atoms, 256 k-points) on 16 vCPUs (AMD EPYC).", "r²SCAN relaxation (9 atoms, 96 k-points, spin-polarised, 5 steps): 14 s on 4 vCPUs (AMD EPYC).", "r²SCAN single point with band energies (9 atoms, 8×8×8 k-mesh, bands at 81 k-points, spin-polarised): 10 s on 16 vCPUs (AMD EPYC).", "r²SCAN single point with band energies, 2 runs (9 atoms, spin-polarised): 11 s (4×4×4 k-mesh, bands at 16 k-points) and 38 s (8×8×8 k-mesh, bands at 24 k-points) on 4 vCPUs.", "r²SCAN+SOC single point with band energies (9 atoms, 4×4×4 k-mesh, bands at 16 k-points): 21 s on 4 vCPUs (Intel Xeon).", "Together these used 19 vCPU-minutes."]}}